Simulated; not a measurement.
{"material": "amorphous Hf₀.₆Zr₀.₄O₂ on SiGe", "family": "amorphous insulators on silicon, germanium and other cubic channels", "design": {"channel": "SiGe", "host": "Hf", "guest": "Zr", "share": 0.4, "nitrogen": 0}, "what": "one periodic stack of amorphous Hf₀.₆Zr₀.₄O₂ and SiGe(001), with two interfaces", "formula": "Hf24Zr16Ge44O96Si44", "method": "A stack is periodic, with two abrupt interfaces on SiGe(001), and has no native oxide, interlayer, hydrogen or fixed charge. The insulator has just enough extra anions to take the electrons of the faces' cut bonds. The channel is an unstrained, ordered cell of eight atoms, and not a random alloy. The insulator was melted and quenched between the faces by the learned potential PET-MAD, with every mass set to 25 u, under restraints that keep the channel whole, its back bonds free of anions, the anions apart and the film unpolarised. Then r²SCAN relaxed it for up to about eight steps at one k-point, with the channel's inner planes held, and lined up the two sides by the potentials at their atoms. The insulator's edges are medians over 6 cells of the glass alone, which PET-MAD quenched and r²SCAN relaxed. They are from PBE0 with 1/ε∞ of exact exchange, in one snapshot of PET-MAD's zero-point and 300 K vibrations. The channel's edges are HSE06's at r²SCAN's lattice, with the valence edge raised as spin–orbit coupling raises r²SCAN's. The code is our DFT code, but for the channel's lattice and spin–orbit shift and the glass's ε∞, which are VASP's.", "check_against_measurements": {"summary": "This method failed its check, against internal photoemission from one group on 12 channels and photoemission from seven groups on silicon. Between channels, a change in the insulator's conduction edge over the channel's valence edge was 0.68 eV off (root mean square), where 0.5 was allowed and predicting no change gives 0.70. A change of insulator was 0.69 eV off for electrons, against 0.64, and 0.87 for holes, against 0.92. Without silica, both were about twice as far off as predicting no change. Against internal photoemission, the conduction edges of insulators other than silica lay 0.5 eV too low on silicon, on average, and 0.5 eV too high on germanium. Barriers for holes were 0.7 eV too high on average, and Al₂O₃'s and HfO₂'s on silicon 0.9 to 2.3 eV too high. Nine of the alloy channels weren't compared, SiGe among them. The channel's gap, which the barrier for electrons subtracts, is unchecked, as are the density, the permittivity and the bonds.", "properties": {}}, "caveats": ["The potential feels no long-range field, and it sets where the ions near the interface end up, and so the interface's dipole. Melting eight pairs again in r²SCAN moved their mean barriers by up to 0.7 eV, and the standard errors leave that out.", "A stack has a gap if r²SCAN gives it over 0.3 eV at its one k-point. The others are averaged in, and the mean is unsound if they are the majority.", "By our own rule, a cell is partly crystallised if its cations' strongest Bragg peak is over half a perfect crystal's. Glassy ones have 0.15 to 0.4 of it, and some lie between.", "The hybrid's gaps of these glasses can miss those of real films by about 2 eV either way. Silica's is 9.9 eV against a measured 8.9 (Afanas'ev and Stesmans, 2000)."], "this_stack": {"electron_barrier_ev": 1.9, "hole_barrier_ev": 3.016, "r2scan_gap_at_one_k_point_ev": 1.049}, "mean_of_all_stacks": {"electron_barrier_ev": 1.803, "hole_barrier_ev": 3.114, "percent_with_a_gap": 90.0}, "partly_crystallised": false, "strongest_bragg_peak_of_the_cations": 0.329, "mean_atom_of_the_channel_faces": {"bonds_to_insulator_anions": 2.062, "bonds_to_insulator_cations": 0.0, "bonds_along_the_face": 0.0, "share_with_under_four_bonds": 0.0}, "largest_force_left_ev_angstrom": 0.126, "quench_ps": 13.8, "structure_from_learned_potential": {"lattice_angstrom": [[11.106, 0.0, 0.0], [0.0, 11.106, 0.0], [0.0, 0.0, 30.475]], "sites_fractional": [["Si", 0.9853, 0.9493, 0.4663], ["Ge", 0.2689, 0.2724, 0.4515], ["Si", 0.985, 0.4875, 0.454], ["Ge", 0.2651, 0.7756, 0.452], ["Si", 0.4838, 0.0001, 0.4666], ["Ge", 0.7172, 0.2357, 0.4522], ["Si", 0.4767, 0.4845, 0.4545], ["Ge", 0.7651, 0.7476, 0.4642], ["Si", 0.1143, 0.3734, 0.4085], ["Ge", 0.3784, 0.1157, 0.4114], ["Si", 0.1136, 0.8766, 0.4095], ["Ge", 0.3695, 0.619, 0.4083], ["Si", 0.6147, 0.3806, 0.4069], ["Ge", 0.8846, 0.1122, 0.4196], ["Si", 0.616, 0.8744, 0.4204], ["Ge", 0.8784, 0.6251, 0.41], ["Si", 0.9978, 0.2397, 0.3667], ["Ge", 0.2433, 0.0016, 0.3651], ["Si", 0.0016, 0.7475, 0.3641], ["Ge", 0.2393, 0.4981, 0.3633], ["Si", 0.4987, 0.2458, 0.3643], ["Ge", 0.7458, 0.9961, 0.3702], ["Si", 0.5046, 0.7499, 0.3679], ["Ge", 0.7468, 0.5031, 0.3644], ["Si", 0.1223, 0.125, 0.3189], ["Ge", 0.3778, 0.375, 0.3189], ["Si", 0.1223, 0.625, 0.3189], ["Ge", 0.3778, 0.875, 0.3189], ["Si", 0.6223, 0.125, 0.3189], ["Ge", 0.8778, 0.375, 0.3189], ["Si", 0.6223, 0.625, 0.3189], ["Ge", 0.8778, 0.875, 0.3189], ["Si", 0.0027, 0.0, 0.2733], ["Ge", 0.2472, 0.25, 0.2733], ["Si", 0.0027, 0.5, 0.2733], ["Ge", 0.2472, 0.75, 0.2733], ["Si", 0.5027, 0.0, 0.2733], ["Ge", 0.7472, 0.25, 0.2733], ["Si", 0.5027, 0.5, 0.2733], ["Ge", 0.7472, 0.75, 0.2733], ["Si", 0.1223, 0.375, 0.2278], ["Ge", 0.3778, 0.125, 0.2278], ["Si", 0.1223, 0.875, 0.2278], ["Ge", 0.3778, 0.625, 0.2278], ["Si", 0.6223, 0.375, 0.2278], ["Ge", 0.8778, 0.125, 0.2278], ["Si", 0.6223, 0.875, 0.2278], ["Ge", 0.8778, 0.625, 0.2278], ["Si", 0.0027, 0.25, 0.1822], ["Ge", 0.2472, 0.0, 0.1822], ["Si", 0.0027, 0.75, 0.1822], ["Ge", 0.2472, 0.5, 0.1822], ["Si", 0.5027, 0.25, 0.1822], ["Ge", 0.7472, 0.0, 0.1822], ["Si", 0.5027, 0.75, 0.1822], ["Ge", 0.7472, 0.5, 0.1822], ["Si", 0.1223, 0.125, 0.1367], ["Ge", 0.3778, 0.375, 0.1367], ["Si", 0.1223, 0.625, 0.1367], ["Ge", 0.3778, 0.875, 0.1367], ["Si", 0.6223, 0.125, 0.1367], ["Ge", 0.8778, 0.375, 0.1367], ["Si", 0.6223, 0.625, 0.1367], ["Ge", 0.8778, 0.875, 0.1367], ["Si", 0.0103, 0.9984, 0.0911], ["Ge", 0.2544, 0.2422, 0.0914], ["Si", 0.0074, 0.4976, 0.0902], ["Ge", 0.2497, 0.7488, 0.0879], ["Si", 0.5028, 0.9992, 0.0899], ["Ge", 0.7503, 0.2491, 0.0896], ["Si", 0.5088, 0.4963, 0.0922], ["Ge", 0.7517, 0.7436, 0.0935], ["Si", 0.1333, 0.3692, 0.0475], ["Ge", 0.3849, 0.1256, 0.0412], ["Si", 0.1267, 0.8792, 0.041], ["Ge", 0.3946, 0.6237, 0.0469], ["Si", 0.6251, 0.3758, 0.044], ["Ge", 0.894, 0.1315, 0.0473], ["Si", 0.6246, 0.8644, 0.05], ["Ge", 0.8881, 0.632, 0.0464], ["Si", 0.034, 0.2359, 1.0], ["Ge", 0.2389, 0.0221, 0.9911], ["Si", 0.9736, 0.7828, 0.9996], ["Ge", 0.2806, 0.4794, 0.005], ["Si", 0.4872, 0.2748, 0.9971], ["Ge", 0.7681, 0.9842, 0.0128], ["Si", 0.5297, 0.7312, 0.0001], ["Ge", 0.7418, 0.5237, 0.0018], ["O", 0.5625, 0.2112, 0.8663], ["O", 0.9821, 0.3145, 0.9602], ["O", 0.9706, 0.8006, 0.7069], ["O", 0.563, 0.9536, 0.8929], ["O", 0.1501, 0.4123, 0.5776], ["O", 0.6523, 0.2209, 0.733], ["O", 0.7265, 0.7338, 0.885], ["Hf", 0.6884, 0.7333, 0.5778], ["O", 0.6287, 0.6349, 0.9774], ["O", 0.2103, 0.2446, 0.7325], ["O", 0.8721, 0.8647, 0.4797], ["Zr", 0.6803, 0.8672, 0.8449], ["Hf", 0.437, 0.4688, 0.5935], ["O", 0.2651, 0.9372, 0.7646], ["O", 0.9461, 0.5476, 0.6528], ["O", 0.8758, 0.4298, 0.4818], ["Hf", 0.4473, 0.9844, 0.7903], ["O", 0.0732, 0.958, 0.5082], ["O", 0.7785, 0.2496, 0.9039], ["Zr", 0.5789, 0.3849, 0.7107], ["O", 0.467, 0.7183, 0.8774], ["Hf", 0.5514, 0.7248, 0.7459], ["Hf", 0.1644, 0.8886, 0.5592], ["O", 0.2886, 0.2425, 0.8974], ["O", 0.4192, 0.3754, 0.8348], ["O", 0.062, 0.3523, 0.6667], ["Zr", 0.7586, 0.5927, 0.6642], ["O", 0.5154, 0.5764, 0.4932], ["Hf", 0.0898, 0.0947, 0.6375], ["Zr", 0.3014, 0.582, 0.7429], ["O", 0.8196, 0.3304, 0.5875], ["O", 0.0363, 0.4866, 0.8835], ["O", 0.9691, 0.5024, 0.7857], ["O", 0.4043, 0.3623, 0.4735], ["O", 0.0888, 0.5545, 0.4823], ["O", 0.7538, 0.6713, 0.5179], ["Hf", 0.9854, 0.3879, 0.6072], ["Zr", 0.1316, 0.6416, 0.9143], ["Hf", 0.1514, 0.0821, 0.7508], ["Zr", 0.3166, 0.8863, 0.6896], ["Hf", 0.4059, 0.8681, 0.9064], ["O", 0.9601, 0.1232, 0.6791], ["O", 0.6836, 0.7778, 0.6999], ["O", 0.5316, 0.8244, 0.8032], ["O", 0.1935, 0.784, 0.6641], ["Hf", 0.104, 0.5493, 0.8242], ["O", 0.2404, 0.2199, 0.636], ["Hf", 0.6951, 0.5697, 0.902], ["Zr", 0.0143, 0.7645, 0.6434], ["O", 0.8688, 0.8779, 0.9877], ["Hf", 0.9116, 0.0547, 0.8302], ["O", 0.2154, 0.1641, 0.8115], ["O", 0.3329, 0.9602, 0.8477], ["O", 0.4488, 0.1692, 0.7786], ["O", 0.5807, 0.1391, 0.5807], ["O", 0.3817, 0.3071, 0.5626], ["Hf", 0.4496, 0.3176, 0.8975], ["Zr", 0.4188, 0.568, 0.8473], ["Hf", 0.245, 0.3562, 0.6769], ["O", 0.2556, 0.5583, 0.8698], ["O", 0.7305, 0.4012, 0.6683], ["O", 0.1604, 0.5124, 0.7121], ["O", 0.5153, 0.3314, 0.6505], ["O", 0.0184, 0.7229, 0.955], ["O", 0.4483, 0.0513, 0.518], ["Zr", 0.1344, 0.5752, 0.5446], ["O", 0.6932, 0.0573, 0.971], ["Hf", 0.8355, 0.1578, 0.7246], ["O", 0.3874, 0.3741, 0.9777], ["O", 0.0156, 0.1902, 0.873], ["O", 0.0808, 0.973, 0.8418], ["Zr", 0.4911, 0.9636, 0.58], ["O", 0.7884, 0.4874, 0.8553], ["Hf", 0.2126, 0.2346, 0.5651], ["O", 0.8398, 0.8925, 0.8061], ["O", 0.2151, 0.6874, 0.7894], ["Zr", 0.1907, 0.1116, 0.8755], ["Zr", 0.8287, 0.8165, 0.7434], ["Hf", 0.7822, 0.5199, 0.7887], ["O", 0.2015, 0.228, 0.5005], ["O", 0.0946, 0.7209, 0.5812], ["O", 0.0358, 0.2141, 0.5902], ["O", 0.6132, 0.0335, 0.81], ["O", 0.5372, 0.2274, 0.9498], ["O", 0.3883, 0.4002, 0.7293], ["Zr", 0.777, 0.4596, 0.5402], ["Zr", 0.5286, 0.2351, 0.528], ["O", 0.7161, 0.6905, 0.7859], ["O", 0.3322, 0.4839, 0.6445], ["O", 0.648, 0.4052, 0.7813], ["O", 0.394, 0.8635, 0.4733], ["O", 0.4494, 0.8084, 0.9667], ["O", 0.4993, 0.9226, 0.7279], ["Hf", 0.3202, 0.3003, 0.7848], ["O", 0.6397, 0.8903, 0.6144], ["O", 0.0596, 0.7107, 0.851], ["O", 0.8909, 0.3269, 0.7341], ["O", 0.7965, 0.4888, 0.9477], ["O", 0.9505, 0.5138, 0.5598], ["O", 0.828, 0.7465, 0.6267], ["O", 0.3452, 0.8485, 0.5715], ["O", 0.5999, 0.5666, 0.7075], ["O", 0.705, 0.1225, 0.6595], ["O", 0.7265, 0.5617, 0.5976], ["Hf", 0.9261, 0.3397, 0.9003], ["O", 0.2167, 0.5556, 0.9612], ["O", 0.3218, 0.5629, 0.5531], ["O", 0.1239, 0.1341, 0.9796], ["O", 0.5916, 0.134, 0.4696], ["O", 0.5313, 0.4875, 0.8967], ["O", 0.5951, 0.3833, 0.5691], ["O", 0.3884, 0.7211, 0.714], ["O", 0.7888, 0.0075, 0.8764], ["Hf", 0.1888, 0.8318, 0.8316], ["O", 0.2264, 0.741, 0.5093], ["Zr", 0.421, 0.713, 0.5316], ["Hf", 0.9832, 0.4656, 0.7137], ["Hf", 0.6679, 0.1096, 0.9109], ["O", 0.4566, 0.5967, 0.7833], ["O", 0.2792, 0.002, 0.9344], ["O", 0.2296, 0.4553, 0.7919], ["Hf", 0.6687, 0.27, 0.6218], ["O", 0.1927, 0.0247, 0.6896], ["O", 0.8036, 0.1785, 0.8011], ["O", 0.5199, 0.6447, 0.5851], ["O", 0.9797, 0.0732, 0.7653], ["O", 0.7647, 0.9787, 0.7249], ["O", 0.2178, 0.0533, 0.5789], ["O", 0.2353, 0.7893, 0.8944], ["O", 0.0434, 0.9278, 0.613], ["Hf", 0.6269, 0.2158, 0.8001], ["O", 0.5669, 0.8341, 0.5387], ["Zr", 0.6284, 0.9617, 0.6763], ["O", 0.442, 0.9653, 0.6474], ["O", 0.6944, 0.3061, 0.5055], ["O", 0.8419, 0.5869, 0.726]]}, "structure_after_r2scan": {"lattice_angstrom": [[11.106, 0.0, 0.0], [0.0, 11.106, 0.0], [0.0, 0.0, 30.475]], "sites_fractional": [["Si", 0.9842, 0.9606, 0.4619], ["Ge", 0.2634, 0.2739, 0.4492], ["Si", 0.9768, 0.488, 0.4537], ["Ge", 0.2594, 0.7812, 0.449], ["Si", 0.4823, 0.0047, 0.4642], ["Ge", 0.7145, 0.2402, 0.4521], ["Si", 0.4737, 0.4853, 0.4535], ["Ge", 0.7643, 0.759, 0.4613], ["Si", 0.1104, 0.376, 0.4084], ["Ge", 0.3753, 0.1196, 0.4102], ["Si", 0.1109, 0.8803, 0.4067], ["Ge", 0.3663, 0.622, 0.4084], ["Si", 0.6148, 0.3829, 0.4068], ["Ge", 0.8815, 0.1207, 0.4194], ["Si", 0.6146, 0.8782, 0.4195], ["Ge", 0.8743, 0.6282, 0.4098], ["Si", 0.9977, 0.2417, 0.3659], ["Ge", 0.2443, 0.0021, 0.3635], ["Si", 0.9999, 0.7465, 0.3631], ["Ge", 0.2385, 0.4981, 0.3631], ["Si", 0.4991, 0.2475, 0.3638], ["Ge", 0.746, 0.9973, 0.3696], ["Si", 0.5037, 0.7508, 0.3674], ["Ge", 0.7469, 0.5028, 0.3637], ["Si", 0.1223, 0.125, 0.3189], ["Ge", 0.3778, 0.375, 0.3189], ["Si", 0.1223, 0.625, 0.3189], ["Ge", 0.3778, 0.875, 0.3189], ["Si", 0.6223, 0.125, 0.3189], ["Ge", 0.8778, 0.375, 0.3189], ["Si", 0.6223, 0.625, 0.3189], ["Ge", 0.8778, 0.875, 0.3189], ["Si", 0.0027, 0.0, 0.2733], ["Ge", 0.2472, 0.25, 0.2733], ["Si", 0.0027, 0.5, 0.2733], ["Ge", 0.2472, 0.75, 0.2733], ["Si", 0.5027, 0.0, 0.2733], ["Ge", 0.7472, 0.25, 0.2733], ["Si", 0.5027, 0.5, 0.2733], ["Ge", 0.7472, 0.75, 0.2733], ["Si", 0.1223, 0.375, 0.2278], ["Ge", 0.3778, 0.125, 0.2278], ["Si", 0.1223, 0.875, 0.2278], ["Ge", 0.3778, 0.625, 0.2278], ["Si", 0.6223, 0.375, 0.2278], ["Ge", 0.8778, 0.125, 0.2278], ["Si", 0.6223, 0.875, 0.2278], ["Ge", 0.8778, 0.625, 0.2278], ["Si", 0.0027, 0.25, 0.1822], ["Ge", 0.2472, 0.0, 0.1822], ["Si", 0.0027, 0.75, 0.1822], ["Ge", 0.2472, 0.5, 0.1822], ["Si", 0.5027, 0.25, 0.1822], ["Ge", 0.7472, 0.0, 0.1822], ["Si", 0.5027, 0.75, 0.1822], ["Ge", 0.7472, 0.5, 0.1822], ["Si", 0.1223, 0.125, 0.1367], ["Ge", 0.3778, 0.375, 0.1367], ["Si", 0.1223, 0.625, 0.1367], ["Ge", 0.3778, 0.875, 0.1367], ["Si", 0.6223, 0.125, 0.1367], ["Ge", 0.8778, 0.375, 0.1367], ["Si", 0.6223, 0.625, 0.1367], ["Ge", 0.8778, 0.875, 0.1367], ["Si", 0.0093, 0.9991, 0.0916], ["Ge", 0.2551, 0.242, 0.0909], ["Si", 0.0053, 0.4984, 0.0898], ["Ge", 0.2491, 0.7485, 0.0887], ["Si", 0.503, 0.9995, 0.0902], ["Ge", 0.7491, 0.251, 0.0894], ["Si", 0.5062, 0.4981, 0.0911], ["Ge", 0.7522, 0.7434, 0.0928], ["Si", 0.1322, 0.3696, 0.0469], ["Ge", 0.3857, 0.1224, 0.04], ["Si", 0.1265, 0.8786, 0.042], ["Ge", 0.3882, 0.6241, 0.0449], ["Si", 0.6241, 0.378, 0.0419], ["Ge", 0.8908, 0.1289, 0.0474], ["Si", 0.6269, 0.869, 0.0495], ["Ge", 0.8851, 0.6292, 0.0437], ["Si", 0.0335, 0.2311, 0.002], ["Ge", 0.2366, 0.0188, 0.9912], ["Si", 0.9786, 0.7814, 0.9997], ["Ge", 0.2784, 0.4747, 0.0023], ["Si", 0.4875, 0.271, 0.9965], ["Ge", 0.7732, 0.9805, 0.0099], ["Si", 0.5228, 0.7415, 0.0016], ["Ge", 0.7337, 0.529, 0.9976], ["O", 0.5622, 0.2126, 0.8637], ["O", 0.9726, 0.3072, 0.9626], ["O", 0.9737, 0.8215, 0.7026], ["O", 0.5588, 0.9602, 0.8898], ["O", 0.1448, 0.4187, 0.5765], ["O", 0.6521, 0.2145, 0.7314], ["O", 0.7322, 0.7619, 0.887], ["Hf", 0.6831, 0.7416, 0.575], ["O", 0.6195, 0.6471, 0.9774], ["O", 0.2198, 0.2405, 0.7288], ["O", 0.872, 0.8749, 0.4754], ["Zr", 0.6854, 0.869, 0.8394], ["Hf", 0.4289, 0.4832, 0.585], ["O", 0.2622, 0.9329, 0.7634], ["O", 0.9208, 0.5278, 0.6521], ["O", 0.8682, 0.4307, 0.4822], ["Hf", 0.4421, 0.9892, 0.7899], ["O", 0.0704, 0.9714, 0.5044], ["O", 0.7815, 0.2526, 0.8967], ["Zr", 0.5703, 0.378, 0.714], ["O", 0.4939, 0.7054, 0.8855], ["Hf", 0.5415, 0.7332, 0.7481], ["Hf", 0.1596, 0.8975, 0.555], ["O", 0.2881, 0.2349, 0.895], ["O", 0.4059, 0.3815, 0.8353], ["O", 0.0668, 0.3554, 0.6654], ["Zr", 0.7495, 0.5984, 0.6641], ["O", 0.5113, 0.5695, 0.4946], ["Hf", 0.0924, 0.1023, 0.6361], ["Zr", 0.2903, 0.5824, 0.7439], ["O", 0.81, 0.3319, 0.5901], ["O", 0.0204, 0.4809, 0.8808], ["O", 0.9379, 0.5037, 0.7851], ["O", 0.4007, 0.3613, 0.47], ["O", 0.0808, 0.557, 0.4815], ["O", 0.7509, 0.6899, 0.5154], ["Hf", 0.9805, 0.3853, 0.6072], ["Zr", 0.1306, 0.6358, 0.9116], ["Hf", 0.1548, 0.0809, 0.7482], ["Zr", 0.3126, 0.8813, 0.6874], ["Hf", 0.4121, 0.8652, 0.905], ["O", 0.9632, 0.1255, 0.6775], ["O", 0.6709, 0.7786, 0.6965], ["O", 0.5103, 0.8267, 0.8067], ["O", 0.1923, 0.7868, 0.6579], ["Hf", 0.0813, 0.5466, 0.8212], ["O", 0.2401, 0.2255, 0.6327], ["Hf", 0.6646, 0.605, 0.9023], ["Zr", 0.009, 0.7853, 0.6394], ["O", 0.8744, 0.8746, 0.9851], ["Hf", 0.9166, 0.0548, 0.8272], ["O", 0.2138, 0.1597, 0.809], ["O", 0.327, 0.9633, 0.8479], ["O", 0.4481, 0.1756, 0.7791], ["O", 0.5662, 0.1413, 0.5801], ["O", 0.3743, 0.3166, 0.5573], ["Hf", 0.4488, 0.3135, 0.8972], ["Zr", 0.4127, 0.5659, 0.8511], ["Hf", 0.251, 0.3577, 0.6753], ["O", 0.2417, 0.5526, 0.863], ["O", 0.6906, 0.4191, 0.6645], ["O", 0.1602, 0.5191, 0.7063], ["O", 0.504, 0.2869, 0.6615], ["O", 0.0362, 0.724, 0.9562], ["O", 0.442, 0.0555, 0.515], ["Zr", 0.1218, 0.5809, 0.5436], ["O", 0.709, 0.0545, 0.9658], ["Hf", 0.8357, 0.1571, 0.7226], ["O", 0.3839, 0.3651, 0.9771], ["O", 0.0207, 0.1798, 0.8728], ["O", 0.0808, 0.9659, 0.8401], ["Zr", 0.4828, 0.9672, 0.5785], ["O", 0.7208, 0.5407, 0.8459], ["Hf", 0.2079, 0.2414, 0.5625], ["O", 0.849, 0.8966, 0.8016], ["O", 0.184, 0.6849, 0.784], ["Zr", 0.1978, 0.0986, 0.8748], ["Zr", 0.8295, 0.8204, 0.7391], ["Hf", 0.7509, 0.5372, 0.7822], ["O", 0.1947, 0.2309, 0.4981], ["O", 0.0837, 0.7318, 0.5773], ["O", 0.0328, 0.2161, 0.5879], ["O", 0.6143, 0.0287, 0.8049], ["O", 0.5379, 0.2216, 0.9491], ["O", 0.3828, 0.4102, 0.7313], ["Zr", 0.77, 0.4564, 0.543], ["Zr", 0.521, 0.2364, 0.5264], ["O", 0.7069, 0.7219, 0.7844], ["O", 0.3505, 0.477, 0.6409], ["O", 0.6399, 0.3937, 0.7814], ["O", 0.3926, 0.8658, 0.4701], ["O", 0.4453, 0.8207, 0.9674], ["O", 0.4939, 0.9221, 0.7283], ["Hf", 0.3125, 0.3016, 0.7853], ["O", 0.6354, 0.8962, 0.6113], ["O", 0.0553, 0.7099, 0.852], ["O", 0.8767, 0.3339, 0.7232], ["O", 0.7755, 0.5043, 0.9422], ["O", 0.9426, 0.5131, 0.56], ["O", 0.8271, 0.7496, 0.6256], ["O", 0.3382, 0.8527, 0.5678], ["O", 0.6171, 0.566, 0.7242], ["O", 0.7086, 0.1197, 0.6566], ["O", 0.7166, 0.5717, 0.595], ["Hf", 0.9369, 0.3232, 0.9011], ["O", 0.2202, 0.5388, 0.9546], ["O", 0.3095, 0.5746, 0.5482], ["O", 0.1236, 0.1328, 0.9794], ["O", 0.5903, 0.1358, 0.4685], ["O", 0.5141, 0.4816, 0.9011], ["O", 0.5852, 0.3838, 0.5714], ["O", 0.3825, 0.715, 0.713], ["O", 0.7863, 0.0135, 0.8705], ["Hf", 0.1852, 0.8254, 0.8288], ["O", 0.2174, 0.7523, 0.5059], ["Zr", 0.414, 0.7238, 0.5265], ["Hf", 0.9793, 0.471, 0.712], ["Hf", 0.6689, 0.1094, 0.9078], ["O", 0.4398, 0.6071, 0.7875], ["O", 0.2737, 0.9922, 0.9338], ["O", 0.1978, 0.4435, 0.7878], ["Hf", 0.6484, 0.2661, 0.624], ["O", 0.1951, 0.0239, 0.6869], ["O", 0.8094, 0.1778, 0.7964], ["O", 0.5111, 0.6554, 0.5805], ["O", 0.9838, 0.0771, 0.7625], ["O", 0.7615, 0.9795, 0.7214], ["O", 0.2196, 0.0596, 0.5755], ["O", 0.2525, 0.7726, 0.8882], ["O", 0.0393, 0.9414, 0.6085], ["Hf", 0.6316, 0.2121, 0.7987], ["O", 0.5594, 0.8431, 0.5356], ["Zr", 0.6238, 0.9623, 0.6744], ["O", 0.4379, 0.9586, 0.646], ["O", 0.6868, 0.3072, 0.506], ["O", 0.8483, 0.6149, 0.7231]]}, "definitions": "The barrier for holes is the channel's valence edge less the insulator's, and that for electrons is the insulator's conduction edge less the channel's. By our own rule, the glass's valence edge passes over one filled level for every 20 anions, which in oxides usually puts it 0.2 to 0.7 eV under the highest, and with nitrogen can put it further. Its conduction edge passes over up to as many empty levels that are spread over fewer than ten atoms.", "run_times": ["r²SCAN and HSE06 on the channel's crystal in our DFT code (8 atoms): 40 s on 16 vCPUs (AMD EPYC).", "melt, quench and vibrations of the glass with PET-MAD, 6 runs (99 atoms): 1,323 to 3,395 s each on 4 vCPUs (AMD EPYC, Intel Xeon).", "r²SCAN relaxation of the glass in our DFT code, 6 runs (99 atoms): 97 to 280 s each on 16 vCPUs (AMD EPYC, Intel Xeon).", "levels of the glass in our DFT code, once with HSE06 and twice with dielectric-dependent PBE0, 6 runs (99 atoms): 339 to 911 s each on 16 vCPUs (AMD EPYC, Intel Xeon).", "melt and quench of the insulator on the channel with PET-MAD, 10 runs (224 atoms): 705 to 1,333 s each on 16 vCPUs (AMD EPYC, Intel Xeon).", "r²SCAN relaxation of the stack in our DFT code, 10 runs (224 atoms): 188 to 501 s each on 16 vCPUs (AMD EPYC, Intel Xeon)."]}